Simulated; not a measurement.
{"formula": "YHBrCl", "space_group": "R3m", "property": "effective masses", "method": {"name": "r²SCAN+rVV10 without spin–orbit coupling or phonons, as the bare bands' conductivity masses, averaged over each edge's carriers at 300 K", "program": "The DFT code and BoltzTraP2 26.3.1", "known_error": "In our tests against HSE06 with spin–orbit coupling, r²SCAN's mean masses were 8% off for the electrons of 12 semiconductors and 13% off for the holes of nine, which were mostly too light."}, "notes": ["A carrier's mass is the harmonic mean over directions.", "The distance to the next band is the least at one k-point, among the states within 0.1 eV of the edge.", "Coordinates of k are in the reciprocal axes of the conventional cell.", "The remaining notes are on the crystal's structure and ground state.", "The gap of a halide in r²SCAN+rVV10 is typically 25 to 35% too narrow, by our tests."], "caution": "Some of these results are doubtful; see the notes after them.", "structure": {"cell": {"a": 3.773, "c": 20.257}, "sites": [["Y", "3a", 0, 0, 0], ["H", "3a", 0, 0, 0.3343], ["Br", "3a", 0, 0, 0.762], ["Cl", "3a", 0, 0, 0.5813]], "relaxed_in": "r²SCAN+rVV10", "starting_structure": "a calculated one from the Alexandria database"}, "values": {"electron_mass_mₑ": 1.8, "electron_masses_by_direction_mₑ": {"in the ab plane": 2.0, "along c": 1.6}, "electron_density_of_states_mass_mₑ": 5.8, "effective_density_of_conduction_states_at_300_K_per_cm3": 3.5e+20, "conduction_bottom_at": "near k = (0.16, 0, 0)", "distance_to_the_next_conduction_band_eV": 0.0, "hole_mass_mₑ": 1.6, "hole_masses_by_direction_mₑ": {"in the ab plane": 1.9, "along c": 1.2}, "hole_density_of_states_mass_mₑ": 2.5, "effective_density_of_valence_states_at_300_K_per_cm3": 9.9e+19, "valence_top_at": "zone-boundary point k = (0, 0, 1.5)", "distance_to_the_next_valence_band_eV": 0.71}, "ground_state": {"method": "r²SCAN+rVV10", "program": "dft", "energy_above_hull_meV_per_atom": 2, "magnetic_order": "none"}, "notes_on_the_results": {"notes": ["HSE06 puts the conduction bottom at zone-boundary point k = (0, 0, 1.5), so the electrons' masses may differ from these."]}, "run_times": {"this_property": ["r²SCAN+rVV10 single point with band energies, 6 runs (4 atoms, 108 k-points): from 5 s (bands at 2 k-points) to 9 s (bands at 320 k-points) on 4 vCPUs (AMD EPYC), summing to 46 s.", "BoltzTraP2, band interpolation and Boltzmann transport (4 atoms, 4 bands, 522 irreducible k-points): 7 s on 4 vCPUs (Intel Xeon).", "Together these used 3.5 vCPU-minutes."]}}